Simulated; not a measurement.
{"series": "Lone atoms going under Pt(111)", "what_changes": "the guest", "about": "These values are gathered from the members' own records, and the series may have further members that aren't given here. A pair of members is compared in the methods that have both. The methods disagree on it if two put it in opposite orders, each by more than any stated margin, and it's otherwise too close to tell if one is within that margin. Signs are counted likewise. A percentage is null where the mean size is within the margin. Agreement between methods doesn't show that they're right.", "quantities": [{"quantity": "the shallow state's energy over that on the face, in eV", "methods_and_checks": ["Plane-wave PAW DFT in VASP 6.6.1, with its usual datasets at 450 eV. rev-vdW-DF2 made the structures, from the proposals of the learned potential PET-MAD. RPBE, BEEF-vdW and r²SCAN+rVV10 are single points on those, with all lengths scaled to each one's own lattice. The face is an ideal one, in a small cell with no other defect, and energies are electronic unless they say otherwise. The shallow zone is the first 2 to 3 Å under the face, and the deep one the next as many. The values are for one atom going under, while any others stay on the face. Our check against measurements, mostly quoted ones, had only lone atoms in pure metals, with no halogen and only two on a lattice site. It added the interstitials' zero-point energies. For the deepest H's energy against the enthalpy of solution in the bulk, in 14 cases (H), rev-vdW-DF2 was off by a mean 0.11 eV (24% of their mean size), and by 21% in the changes between them, which met our mark. The first figure is 42% in RPBE, 52% in BEEF-vdW and 23% in r²SCAN+rVV10. For the face's state against the deepest, beside the enthalpy of segregation, in 15 cases (C, S, Si and H), rev-vdW-DF2 was off by a mean 0.29 eV (23% of their mean size), and by 56% in the changes between them, which missed our mark. The first figure is 25% in RPBE, 25% in BEEF-vdW and 30% in r²SCAN+rVV10. Those on a lattice site were off by 0.70 eV (50%) and 0.75 eV (79%), against measurements that we had marked beforehand as weak. For the barriers against measured ones, most of which are of diffusion in the bulk and were set beside the inner hop's, in 15 cases (C, H, N and O), rev-vdW-DF2 was off by a mean 0.24 eV (18% of their mean size), and by 34% in the changes between them, which missed our mark. The first figure is 17% in RPBE, 19% in BEEF-vdW and 19% in r²SCAN+rVV10."], "members": [{"member": "H", "rev-vdW-DF2": 0.85, "RPBE": 0.77, "BEEF-vdW": 0.78, "r²SCAN+rVV10": 0.88}, {"member": "B", "rev-vdW-DF2": -0.45, "RPBE": -0.55, "BEEF-vdW": -0.62, "r²SCAN+rVV10": -0.42}, {"member": "N", "rev-vdW-DF2": 0.68, "RPBE": 0.72, "BEEF-vdW": 0.66, "r²SCAN+rVV10": 0.64}, {"member": "O", "rev-vdW-DF2": 2.64, "RPBE": 2.64, "BEEF-vdW": 2.47, "r²SCAN+rVV10": 2.7}, {"member": "Si", "note": "The shallow state isn't the lowest that was found. A structure with one of the film's atoms moved by over 1.5 Å lies 0.14 eV lower, in rev-vdW-DF2 on the structures' mesh, and such structures weren't sought for themselves. The top before the shallow state may be too high, as another route couldn't be settled in DFT. Its proposed saddle didn't converge. The top before the shallow state has a minimum on its inner side that lies 0.10 eV under that side's state, so the barrier from there is that much higher.", "rev-vdW-DF2": 0.4, "RPBE": 0.05, "BEEF-vdW": 0.0, "r²SCAN+rVV10": 0.26}, {"member": "P", "note": "The deep state has a whole plane of the film shifted sideways by 0.4 Å, so its energy may depend on the slab's size. ", "rev-vdW-DF2": 1.12, "RPBE": 0.86, "BEEF-vdW": 0.77, "r²SCAN+rVV10": 1.01}, {"member": "S", "note": "The deep state isn't the lowest that was found. A structure with whole planes of the film slid sideways lies 0.60 eV lower, in rev-vdW-DF2 on the structures' mesh, and such structures weren't sought for themselves.", "rev-vdW-DF2": 2.83, "RPBE": 2.66, "BEEF-vdW": 2.54, "r²SCAN+rVV10": 2.83}], "agreement": {"margin": 0.05, "all methods": {"on_each_member's_sign": {"agree": 6, "disagree": 0, "too_close_to_tell": 1}, "on_each_pair's_order": {"agree": 18, "disagree": 0, "too_close_to_tell": 3}}, "RPBE against rev-vdW-DF2": {"on_each_member's_sign": {"agree": 6, "disagree": 0, "too_close_to_tell": 1}, "on_each_pair's_order": {"agree": 19, "disagree": 0, "too_close_to_tell": 2}, "mean_difference": -0.131, "mean_absolute_difference_as_percent_of_the_mean_size": 11.1, "mean_absolute_difference_in_changes_between_members_as_percent_of_their_mean_size": 12.1}, "BEEF-vdW against rev-vdW-DF2": {"on_each_member's_sign": {"agree": 6, "disagree": 0, "too_close_to_tell": 1}, "on_each_pair's_order": {"agree": 20, "disagree": 0, "too_close_to_tell": 1}, "mean_difference": -0.21, "mean_absolute_difference_as_percent_of_the_mean_size": 16.4, "mean_absolute_difference_in_changes_between_members_as_percent_of_their_mean_size": 12.3}, "r²SCAN+rVV10 against rev-vdW-DF2": {"on_each_member's_sign": {"agree": 7, "disagree": 0}, "on_each_pair's_order": {"agree": 21, "disagree": 0}, "mean_difference": -0.0243, "mean_absolute_difference_as_percent_of_the_mean_size": 4.6, "mean_absolute_difference_in_changes_between_members_as_percent_of_their_mean_size": 6.4}}}, {"quantity": "the deep state's energy over that on the face, in eV", "methods_and_checks": ["Plane-wave PAW DFT in VASP 6.6.1, with its usual datasets at 450 eV. rev-vdW-DF2 made the structures, from the proposals of the learned potential PET-MAD. RPBE, BEEF-vdW and r²SCAN+rVV10 are single points on those, with all lengths scaled to each one's own lattice. The face is an ideal one, in a small cell with no other defect, and energies are electronic unless they say otherwise. The shallow zone is the first 2 to 3 Å under the face, and the deep one the next as many. The values are for one atom going under, while any others stay on the face. Our check against measurements, mostly quoted ones, had only lone atoms in pure metals, with no halogen and only two on a lattice site. It added the interstitials' zero-point energies. For the deepest H's energy against the enthalpy of solution in the bulk, in 14 cases (H), rev-vdW-DF2 was off by a mean 0.11 eV (24% of their mean size), and by 21% in the changes between them, which met our mark. The first figure is 42% in RPBE, 52% in BEEF-vdW and 23% in r²SCAN+rVV10. For the face's state against the deepest, beside the enthalpy of segregation, in 15 cases (C, S, Si and H), rev-vdW-DF2 was off by a mean 0.29 eV (23% of their mean size), and by 56% in the changes between them, which missed our mark. The first figure is 25% in RPBE, 25% in BEEF-vdW and 30% in r²SCAN+rVV10. Those on a lattice site were off by 0.70 eV (50%) and 0.75 eV (79%), against measurements that we had marked beforehand as weak. For the barriers against measured ones, most of which are of diffusion in the bulk and were set beside the inner hop's, in 15 cases (C, H, N and O), rev-vdW-DF2 was off by a mean 0.24 eV (18% of their mean size), and by 34% in the changes between them, which missed our mark. The first figure is 17% in RPBE, 19% in BEEF-vdW and 19% in r²SCAN+rVV10."], "members": [{"member": "H", "rev-vdW-DF2": 1.13, "RPBE": 1.05, "BEEF-vdW": 1.04, "r²SCAN+rVV10": 1.21}, {"member": "B", "rev-vdW-DF2": 0.21, "RPBE": 0.06, "BEEF-vdW": -0.06, "r²SCAN+rVV10": 0.3}, {"member": "N", "rev-vdW-DF2": 1.63, "RPBE": 1.65, "BEEF-vdW": 1.53, "r²SCAN+rVV10": 1.62}, {"member": "O", "rev-vdW-DF2": 2.67, "RPBE": 2.63, "BEEF-vdW": 2.49, "r²SCAN+rVV10": 2.66}, {"member": "P", "note": "The deep state has a whole plane of the film shifted sideways by 0.4 Å, so its energy may depend on the slab's size. ", "rev-vdW-DF2": 2.55, "RPBE": 2.23, "BEEF-vdW": 2.13, "r²SCAN+rVV10": 2.54}, {"member": "S", "note": "The deep state isn't the lowest that was found. A structure with whole planes of the film slid sideways lies 0.60 eV lower, in rev-vdW-DF2 on the structures' mesh, and such structures weren't sought for themselves.", "rev-vdW-DF2": 4.4, "RPBE": 4.1, "BEEF-vdW": 3.93, "r²SCAN+rVV10": 4.49}, {"member": "Cl", "note": "The deep state has one of the film's atoms 1.4 Å off its site, so its energy includes that rearrangement.", "rev-vdW-DF2": 4.98, "RPBE": 4.47, "BEEF-vdW": 4.63, "r²SCAN+rVV10": 4.83}], "agreement": {"margin": 0.05, "all methods": {"on_each_member's_sign": {"agree": 6, "disagree": 1}, "on_each_pair's_order": {"agree": 21, "disagree": 0}}, "RPBE against rev-vdW-DF2": {"on_each_member's_sign": {"agree": 7, "disagree": 0}, "on_each_pair's_order": {"agree": 21, "disagree": 0}, "mean_difference": -0.197, "mean_absolute_difference_as_percent_of_the_mean_size": 8.1, "mean_absolute_difference_in_changes_between_members_as_percent_of_their_mean_size": 10.8}, "BEEF-vdW against rev-vdW-DF2": {"on_each_member's_sign": {"agree": 6, "disagree": 1}, "on_each_pair's_order": {"agree": 21, "disagree": 0}, "mean_difference": -0.269, "mean_absolute_difference_as_percent_of_the_mean_size": 10.7, "mean_absolute_difference_in_changes_between_members_as_percent_of_their_mean_size": 8.9}, "r²SCAN+rVV10 against rev-vdW-DF2": {"on_each_member's_sign": {"agree": 7, "disagree": 0}, "on_each_pair's_order": {"agree": 21, "disagree": 0}, "mean_difference": 0.0114, "mean_absolute_difference_as_percent_of_the_mean_size": 2.5, "mean_absolute_difference_in_changes_between_members_as_percent_of_their_mean_size": 4.6}}}, {"quantity": "the barrier from the face to the shallow state, in eV", "methods_and_checks": ["Plane-wave PAW DFT in VASP 6.6.1, with its usual datasets at 450 eV. rev-vdW-DF2 made the structures, from the proposals of the learned potential PET-MAD. RPBE, BEEF-vdW and r²SCAN+rVV10 are single points on those, with all lengths scaled to each one's own lattice. The face is an ideal one, in a small cell with no other defect, and energies are electronic unless they say otherwise. The shallow zone is the first 2 to 3 Å under the face, and the deep one the next as many. The values are for one atom going under, while any others stay on the face. Our check against measurements, mostly quoted ones, had only lone atoms in pure metals, with no halogen and only two on a lattice site. It added the interstitials' zero-point energies. For the deepest H's energy against the enthalpy of solution in the bulk, in 14 cases (H), rev-vdW-DF2 was off by a mean 0.11 eV (24% of their mean size), and by 21% in the changes between them, which met our mark. The first figure is 42% in RPBE, 52% in BEEF-vdW and 23% in r²SCAN+rVV10. For the face's state against the deepest, beside the enthalpy of segregation, in 15 cases (C, S, Si and H), rev-vdW-DF2 was off by a mean 0.29 eV (23% of their mean size), and by 56% in the changes between them, which missed our mark. The first figure is 25% in RPBE, 25% in BEEF-vdW and 30% in r²SCAN+rVV10. Those on a lattice site were off by 0.70 eV (50%) and 0.75 eV (79%), against measurements that we had marked beforehand as weak. For the barriers against measured ones, most of which are of diffusion in the bulk and were set beside the inner hop's, in 15 cases (C, H, N and O), rev-vdW-DF2 was off by a mean 0.24 eV (18% of their mean size), and by 34% in the changes between them, which missed our mark. The first figure is 17% in RPBE, 19% in BEEF-vdW and 19% in r²SCAN+rVV10."], "members": [{"member": "H", "rev-vdW-DF2": 0.93, "RPBE": 0.86, "BEEF-vdW": 0.87, "r²SCAN+rVV10": 1.0}, {"member": "B", "rev-vdW-DF2": 0.07, "RPBE": 0.0, "BEEF-vdW": 0.0, "r²SCAN+rVV10": 0.0}, {"member": "N", "rev-vdW-DF2": 0.86, "RPBE": 0.86, "BEEF-vdW": 0.83, "r²SCAN+rVV10": 0.87}, {"member": "O", "rev-vdW-DF2": 3.39, "RPBE": 3.37, "BEEF-vdW": 3.12, "r²SCAN+rVV10": 3.55}, {"member": "Si", "note": "The shallow state isn't the lowest that was found. A structure with one of the film's atoms moved by over 1.5 Å lies 0.14 eV lower, in rev-vdW-DF2 on the structures' mesh, and such structures weren't sought for themselves. The top before the shallow state may be too high, as another route couldn't be settled in DFT. Its proposed saddle didn't converge. The top before the shallow state has a minimum on its inner side that lies 0.10 eV under that side's state, so the barrier from there is that much higher.", "rev-vdW-DF2": 0.93, "RPBE": 0.62, "BEEF-vdW": 0.69, "r²SCAN+rVV10": 0.79}, {"member": "P", "note": "The deep state has a whole plane of the film shifted sideways by 0.4 Å, so its energy may depend on the slab's size. ", "rev-vdW-DF2": 1.54, "RPBE": 1.29, "BEEF-vdW": 1.34, "r²SCAN+rVV10": 1.47}], "agreement": {"margin": 0.05, "all methods": {"on_each_member's_sign": {"agree": 5, "disagree": 0, "too_close_to_tell": 1}, "on_each_pair's_order": {"agree": 12, "disagree": 1, "too_close_to_tell": 2}}, "RPBE against rev-vdW-DF2": {"on_each_member's_sign": {"agree": 5, "disagree": 0, "too_close_to_tell": 1}, "on_each_pair's_order": {"agree": 12, "disagree": 1, "too_close_to_tell": 2}, "mean_difference": -0.12, "mean_absolute_difference_as_percent_of_the_mean_size": 9.3, "mean_absolute_difference_in_changes_between_members_as_percent_of_their_mean_size": 12.0}, "BEEF-vdW against rev-vdW-DF2": {"on_each_member's_sign": {"agree": 5, "disagree": 0, "too_close_to_tell": 1}, "on_each_pair's_order": {"agree": 12, "disagree": 1, "too_close_to_tell": 2}, "mean_difference": -0.145, "mean_absolute_difference_as_percent_of_the_mean_size": 11.3, "mean_absolute_difference_in_changes_between_members_as_percent_of_their_mean_size": 10.0}, "r²SCAN+rVV10 against rev-vdW-DF2": {"on_each_member's_sign": {"agree": 5, "disagree": 0, "too_close_to_tell": 1}, "on_each_pair's_order": {"agree": 13, "disagree": 1, "too_close_to_tell": 1}, "mean_difference": -0.00667, "mean_absolute_difference_as_percent_of_the_mean_size": 6.7, "mean_absolute_difference_in_changes_between_members_as_percent_of_their_mean_size": 10.7}}}]}